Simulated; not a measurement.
{"formula": "TlCaCo2Cl8", "space_group": "P-1", "property": "a calculation that gave no result", "of": {"calculation": "a core-hole calculation", "settings": {"element": "Tl", "functional": "hse06"}}, "method": {"name": "a core-hole calculation in HSE06, for the crystal as relaxed in r²SCAN+U+rVV10 (U = 2.3 eV on Co)", "program": "dft"}, "notes": ["The remaining notes are on the crystal's structure and ground state.", "In our tests on five chlorides and bromides, the gap in r²SCAN with a U was up to 1.5 eV too narrow.", "r²SCAN+U+rVV10 can choose the wrong magnetic order, or give one to a crystal that really has none."], "caution": "The crystal's structure or ground state is in some doubt; see the notes after the results.", "structure": {"cell": {"a": 6.291, "b": 6.373, "c": 9.525, "alpha": 71.59, "beta": 72.47, "gamma": 60.49}, "sites": [["Tl", "1a", 0, 0, 0], ["Ca", "1h", 0.5, 0.5, 0.5], ["Co", "2i", 0.2515, 0.2471, 0.2431], ["Cl", "2i", 0.1031, 0.7901, 0.6809], ["Cl", "2i", 0.2013, 0.5749, 0.3142], ["Cl", "2i", 0.3474, 0.303, 0.9965], ["Cl", "2i", 0.4321, 0.0998, 0.672]], "relaxed_in": "r²SCAN+U+rVV10 (U = 2.3 eV on Co)", "starting_structure": "a calculated one from the Alexandria database"}, "ground_state": {"method": "r²SCAN+U+rVV10", "program": "dft", "energy_above_hull_meV_per_atom": 129, "magnetic_order": "antiferromagnetic", "kind_of_order_is_decided_in_this_method": false}, "notes_on_the_results": {"notes": ["The supercell needed more memory than a run is given here.", "The remaining notes are on the crystal's structure and ground state.", "The crystal's relaxation began in space group R-3 with 12 atoms in the primitive cell, and didn't keep that symmetry.", "The magnetic order is undecided, since the lowest states are too close to rank with confidence."]}, "run_times": {"this_calculation": ["HSE06 single point (24 atoms, 16 k-points, spin-polarised): 28 min on 16 vCPUs (Intel Xeon).", "PBEsol+U DFPT permittivity and Born charges with their ground state (24 atoms, 72 k-points, 160-point k-mesh for the density and further k-points of its own for the field's response, spin-polarised): 17 min on 32 vCPUs (Intel Xeon).", "pydefect, image-charge correction: 2 s on 4 vCPUs (AMD EPYC).", "HSE06 ΔSCF core-level binding energy from a ground state and a core-hole run, out of memory (48 atoms, 8 k-points, spin-polarised): 31 s on 32 vCPUs (Intel Xeon).", "Together these used 17 vCPU-hours."]}}